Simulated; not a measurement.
{"material": "amorphous SiO₂/largely crystalline HfO₂ with an oxide layer of 75% Sr and 25% Ge", "family": "dipole layers between amorphous silica and largely crystalline hafnia", "design": {"dopant": "Ge", "codopant": "Sr", "share": 75}, "added_cations_1e14_per_cm2": {"Ge": 1.81, "Sr": 5.44}, "method": "Learned potentials made this structure. NEP89 quenched the two films, and PET-MAD relaxed them, and then, with every mass set to 25 u, melted the middle of the stack at 5000 K, held it at 3200 K for 4.5 ps, cooled it to 1400 K in 9 ps and then to 100 K, and relaxed it. r²SCAN at 500 eV (PAW, Γ point, dipole correction) then relaxed it for up to 12 steps, towards 0.12 eV/Å. Atoms tagged 0 stayed where the potentials put them, and those tagged 2 moved as one body. The undoped stacks' and crystalline oxides' values were calculated beforehand in the DFT code, with the same PAW files. A threshold shift is the vacuum step of a blank, which is the same stack with a layer of HfO₂, less this stack's.", "check_against_measurements": "This method missed its check: for six elements, differences between mean shifts were 0.32 V off, where 0.25 was allowed and predicting no change gives 0.44. That supports a large change's direction, and not its size. The other quantities are unchecked. No measured shift was compared for Ge. Measured with Sr alone, in other stacks: the most negative of five caps of unknown dose (Kirsch et al., Applied Physics Letters, 2008), whose shifts were 0.25 to 0.6 V in size (Sivasubramani et al., VLSI Symposium 2007).", "limits": "There is no silicon channel, gate metal or fixed charge, and the layer was put at the interface by hand. The potentials have no explicit long-range electrostatics. PET-MAD's energies favour large dipoles more than r²SCAN's do, so it probably exaggerates differences between layers. The slab's free faces can set its gap. The melt's height is fixed by an assumed volume for each oxide, which the added thickness mostly repeats.", "note": "This is one small glass. Its step scatters from glass to glass by 0.6 to 1.2 V, depending on the layer, so only the mean of many is a prediction. A state's shares are as the DFT code divides it among the atoms, and another division would give other shares.", "zero_of_the_shifts": "The blank only adds HfO₂ to HfO₂, which should shift nothing, yet its vacuum step lies 0.26 ± 0.05 V from that of the stack with no layer, for an unknown cause. So the zero of these shifts is unsure by about that much, and those from the blank were mostly more negative than the measured ones.", "threshold_shift_of_all_cells_V": {"mean": -0.923, "standard_error": 0.083, "cells": 128, "mean_from_the_stack_with_no_layer": -0.659}, "r2SCAN": {"vacuum_step_hafnia_less_silica_eV": -1.092, "slab_gap_eV": 4.359, "highest_filled_state_shares": {"O": 0.95, "Si": 0.0, "Hf": 0.05, "Sr": 0.0, "Ge": 0.0}, "lowest_empty_state_shares": {"O": 0.39, "Si": 0.0, "Hf": 0.59, "Sr": 0.02, "Ge": 0.0}, "threshold_shift_V": -0.5, "largest_force_left_eV_per_angstrom": 0.288, "dopants": {"Ge": {"effective_coordination_number": 4.26, "oxygen_bond_angstrom": 1.788, "share_of_its_oxygens_on_Si": 0.56, "share_of_its_oxygens_on_Hf": 0.44}, "Sr": {"effective_coordination_number": 5.55, "oxygen_bond_angstrom": 2.562, "share_of_its_oxygens_on_Si": 0.48, "share_of_its_oxygens_on_Hf": 0.72}}, "Si_O_Si_bridges": 40, "oxygens_on_one_Si": 16, "O_O_bonds": 0}, "structure_from_the_learned_potentials": {"cell_angstrom": [10.5, 10.5, 29.0], "elements": "O O O Si O Si O Si O O O Si Si O Si O Si O O Si O O O Si Si O O O Si Si O Si O Si O Si O Si O Si O O Si O Si O O O O Si O O O O O O O O O O Si O Si O Si O O O O O Si O O O O O Hf O Hf Hf Hf Hf O O O O Hf O O Hf O O Hf O O Hf O O Hf O O O Hf O O O O Hf O Hf Hf O O O Hf O Hf O Hf O Hf O O Hf O O O O O O O O O O Hf Hf O Hf O Hf O O Hf O O Sr O O O O O O Sr Sr Sr Ge O O Sr Sr O Ge", "tags": "000101100101110000010110110111000110101010011011010010101100001101010001111121112211212122222212221121112121221222111212111222212112112122122112111111111111111111", "positions_angstrom": [[5.747, 2.725, 7.631], [1.735, 3.892, 5.662], [0.318, 4.396, 7.808], [6.489, 2.773, 9.077], [6.294, 5.914, 7.491], [5.466, 2.201, 11.771], [4.409, 3.331, 14.884], [0.259, 4.372, 6.181], [9.318, 0.576, 5.4], [2.917, 5.008, 16.043], [5.131, 6.697, 5.395], [1.164, 9.982, 11.694], [0.472, 4.933, 9.356], [1.437, 1.119, 11.393], [8.843, 1.992, 6.06], [10.344, 5.91, 5.778], [7.461, 5.685, 8.593], [9.013, 8.357, 6.04], [1.593, 8.544, 7.764], [6.625, 10.467, 10.373], [6.5, 4.325, 5.44], [5.836, 9.24, 9.594], [9.32, 7.642, 11.452], [5.953, 2.95, 6.042], [1.685, 8.03, 9.32], [6.048, 7.275, 12.499], [3.918, 0.04, 8.627], [1.075, 3.602, 10.209], [4.09, 4.95, 14.898], [4.383, 8.994, 8.923], [9.634, 3.344, 5.571], [9.035, 6.769, 6.242], [1.346, 0.962, 8.433], [3.9, 1.912, 14.263], [6.768, 2.78, 12.541], [6.416, 5.857, 5.861], [0.916, 9.094, 10.267], [2.049, 9.017, 6.282], [7.062, 1.239, 9.393], [10.226, 0.905, 8.464], [7.205, 6.402, 10.017], [4.352, 7.884, 7.734], [3.193, 3.701, 6.39], [1.305, 6.399, 9.417], [8.865, 9.027, 12.2], [0.735, 9.336, 5.424], [3.262, 8.22, 9.879], [2.162, 10.33, 16.653], [9.304, 1.963, 7.63], [8.87, 1.482, 16.16], [8.743, 6.346, 7.815], [9.842, 10.011, 7.737], [2.298, 9.354, 12.567], [4.4, 3.028, 5.477], [7.847, 9.816, 11.194], [3.531, 5.275, 6.871], [5.431, 3.006, 10.321], [4.072, 2.238, 12.651], [7.236, 1.981, 5.725], [2.794, 10.474, 6.389], [9.833, 9.723, 6.137], [7.792, 6.409, 5.287], [0.368, 2.238, 10.897], [9.162, 2.665, 17.222], [3.943, 6.858, 6.497], [9.851, 1.396, 9.959], [7.516, 4.09, 8.91], [10.172, 9.957, 12.381], [2.828, 7.73, 5.684], [3.059, 2.506, 7.512], [2.815, 0.906, 7.742], [5.598, 0.61, 11.444], [5.446, 0.8, 18.494], [7.414, 7.881, 17.802], [2.243, 3.192, 19.956], [7.932, 0.348, 16.811], [0.555, 5.713, 23.283], [4.626, 6.433, 17.728], [7.576, 4.183, 19.491], [2.451, 4.376, 17.889], [2.306, 8.377, 22.178], [7.554, 5.713, 23.283], [9.024, 5.722, 19.486], [9.275, 2.886, 20.018], [7.556, 6.966, 21.699], [3.585, 8.802, 18.261], [9.304, 8.376, 22.181], [5.993, 2.987, 20.056], [7.553, 4.242, 21.895], [5.802, 3.126, 22.185], [0.554, 9.492, 21.895], [9.303, 4.565, 23.71], [7.556, 0.461, 23.289], [7.552, 1.715, 21.707], [2.072, 8.193, 20.101], [0.555, 0.46, 23.289], [5.809, 9.814, 23.71], [2.304, 4.563, 23.712], [8.508, 3.357, 13.345], [5.631, 5.46, 15.152], [7.557, 9.494, 21.892], [1.372, 2.52, 17.419], [7.604, 7.319, 19.676], [9.914, 4.1, 14.725], [5.799, 1.758, 23.661], [6.232, 7.887, 15.523], [2.303, 7.006, 23.65], [0.429, 6.714, 19.404], [5.804, 7.008, 23.653], [4.053, 5.713, 23.281], [7.084, 6.97, 14.012], [4.051, 4.24, 21.893], [9.302, 9.812, 23.713], [9.306, 1.756, 23.661], [0.629, 1.963, 19.478], [9.341, 8.26, 20.105], [9.364, 4.623, 16.582], [2.302, 1.753, 23.664], [1.72, 9.551, 18.537], [5.802, 4.568, 23.707], [4.164, 1.891, 19.481], [2.39, 5.878, 19.23], [5.796, 8.278, 20.09], [2.302, 3.123, 22.188], [0.554, 6.965, 21.698], [4.055, 6.966, 21.698], [2.307, 9.811, 23.708], [8.04, 2.186, 14.918], [9.307, 7.006, 23.655], [0.414, 5.142, 17.724], [2.439, 0.717, 19.484], [0.554, 1.713, 21.706], [7.37, 4.444, 17.455], [10.294, 0.858, 15.603], [9.302, 3.125, 22.187], [3.993, 7.288, 19.422], [4.051, 1.714, 21.706], [5.807, 8.377, 22.179], [8.361, 6.193, 15.762], [4.057, 0.46, 23.288], [4.059, 9.493, 21.894], [6.374, 5.727, 19.504], [6.4, 6.327, 16.938], [0.554, 4.24, 21.896], [10.454, 0.258, 18.809], [5.064, 9.638, 16.662], [10.049, 2.824, 12.195], [3.395, 5.476, 13.55], [4.073, 3.2, 17.977], [8.199, 5.354, 12.72], [4.748, 0.811, 14.988], [8.354, 8.569, 13.677], [9.131, 8.701, 16.248], [5.972, 2.441, 16.58], [7.796, 0.432, 19.454], [1.434, 1.284, 16.13], [9.635, 5.179, 10.24], [2.256, 1.908, 14.639], [1.478, 3.993, 13.5], [3.79, 7.584, 12.336], [0.449, 8.007, 17.932], [8.501, 6.156, 11.168]]}, "structure_after_r2SCAN": {"cell_angstrom": [10.5, 10.5, 29.0], "elements": "O O O Si O Si O Si O O O Si Si O Si O Si O O Si O O O Si Si O O O Si Si O Si O Si O Si O Si O Si O O Si O Si O O O O Si O O O O O O O O O O Si O Si O Si O O O O O Si O O O O O Hf O Hf Hf Hf Hf O O O O Hf O O Hf O O Hf O O Hf O O Hf O O O Hf O O O O Hf O Hf Hf O O O Hf O Hf O Hf O Hf O O Hf O O O O O O O O O O Hf Hf O Hf O Hf O O Hf O O Sr O O O O O O Sr Sr Sr Ge O O Sr Sr O Ge", "tags": "000101100101110000010110110111000110101010011011010010101100001101010001111121112211212122222212221121112121221222111212111222212112112122122112111111111111111111", "positions_angstrom": [[5.747, 2.725, 7.631], [1.735, 3.892, 5.662], [0.318, 4.396, 7.808], [6.522, 2.784, 9.041], [6.294, 5.914, 7.491], [5.595, 2.282, 11.708], [4.475, 3.877, 14.495], [0.259, 4.372, 6.181], [9.318, 0.576, 5.4], [2.973, 5.616, 15.633], [5.131, 6.697, 5.395], [1.288, 10.126, 11.602], [0.313, 5.05, 9.365], [1.559, 1.24, 11.264], [8.843, 1.992, 6.06], [10.344, 5.91, 5.778], [7.461, 5.685, 8.593], [9.013, 8.357, 6.04], [1.593, 8.544, 7.764], [6.678, 10.515, 10.334], [6.5, 4.325, 5.44], [5.81, 9.262, 9.664], [9.384, 7.774, 11.506], [5.953, 2.95, 6.042], [1.686, 8.06, 9.334], [6.759, 7.417, 12.185], [3.918, 0.04, 8.627], [1.01, 3.757, 10.204], [4.249, 5.492, 14.619], [4.379, 8.996, 8.915], [9.634, 3.344, 5.571], [9.035, 6.769, 6.242], [1.346, 0.962, 8.433], [3.947, 2.397, 14.091], [6.94, 2.85, 12.4], [6.416, 5.857, 5.861], [0.964, 9.199, 10.227], [2.049, 9.017, 6.282], [7.082, 1.242, 9.318], [10.226, 0.905, 8.464], [7.076, 6.483, 9.911], [4.352, 7.884, 7.734], [3.193, 3.701, 6.39], [1.239, 6.47, 9.422], [8.99, 9.224, 12.143], [0.735, 9.336, 5.424], [3.277, 8.236, 9.884], [2.253, 11.102, 16.382], [9.304, 1.963, 7.63], [8.981, 2.04, 16.067], [8.743, 6.346, 7.815], [9.842, 10.011, 7.737], [2.441, 9.501, 12.453], [4.4, 3.028, 5.477], [7.96, 9.932, 11.093], [3.531, 5.275, 6.871], [5.472, 3.024, 10.256], [4.178, 2.426, 12.485], [7.236, 1.981, 5.725], [2.794, 10.474, 6.389], [9.833, 9.723, 6.137], [7.792, 6.409, 5.287], [0.428, 2.337, 10.868], [9.261, 3.225, 17.134], [3.943, 6.858, 6.497], [9.891, 1.465, 9.954], [7.516, 4.09, 8.91], [10.311, 10.128, 12.321], [2.828, 7.73, 5.684], [3.059, 2.506, 7.512], [2.815, 0.906, 7.742], [5.694, 0.656, 11.455], [5.692, 1.645, 18.285], [7.429, 8.512, 17.404], [2.436, 4.063, 19.649], [8.139, 0.828, 16.695], [0.727, 6.633, 22.986], [4.482, 6.802, 17.57], [7.767, 5.011, 19.281], [2.731, 5.309, 17.638], [2.478, 9.298, 21.881], [7.726, 6.634, 22.986], [9.165, 6.613, 19.254], [9.469, 3.804, 19.732], [7.728, 7.886, 21.402], [3.804, 9.477, 17.874], [9.476, 9.297, 21.884], [6.124, 3.926, 19.788], [7.725, 5.162, 21.598], [5.974, 4.046, 21.888], [0.726, 10.413, 21.598], [9.475, 5.486, 23.413], [7.728, 1.382, 22.992], [7.724, 2.636, 21.41], [2.314, 9.087, 19.828], [0.727, 1.381, 22.992], [5.981, 10.735, 23.413], [2.477, 5.484, 23.415], [8.636, 3.598, 13.2], [5.798, 5.786, 15.142], [7.729, 10.415, 21.594], [1.487, 3.349, 17.104], [7.748, 8.213, 19.344], [10.093, 4.516, 14.59], [5.972, 2.678, 23.364], [6.083, 8.243, 15.2], [2.475, 7.926, 23.353], [0.571, 7.533, 19.174], [5.976, 7.929, 23.355], [4.225, 6.634, 22.984], [7.335, 7.305, 14.049], [4.223, 5.161, 21.595], [9.474, 10.733, 23.416], [9.478, 2.676, 23.364], [0.845, 2.83, 19.155], [9.437, 9.209, 19.778], [9.6, 5.166, 16.385], [2.474, 2.674, 23.366], [1.95, 10.386, 18.241], [5.974, 5.488, 23.41], [4.363, 2.725, 19.207], [2.465, 6.719, 19.105], [5.951, 9.13, 19.775], [2.474, 4.044, 21.89], [0.726, 7.886, 21.4], [4.227, 7.886, 21.4], [2.479, 10.732, 23.411], [8.066, 2.72, 14.893], [9.479, 7.927, 23.358], [0.599, 5.892, 17.494], [2.657, 1.566, 19.169], [0.726, 2.634, 21.408], [7.57, 5.11, 17.263], [10.379, 1.504, 15.408], [9.474, 4.046, 21.889], [4.097, 8.076, 19.182], [4.224, 2.635, 21.408], [5.979, 9.298, 21.881], [8.597, 6.762, 15.577], [4.229, 1.381, 22.991], [4.231, 10.414, 21.597], [6.521, 6.591, 19.081], [6.363, 6.836, 16.885], [0.726, 5.161, 21.598], [10.695, 1.087, 18.57], [5.602, 10.302, 16.536], [10.182, 2.908, 12.202], [3.76, 6.122, 13.234], [4.209, 3.958, 17.661], [8.244, 5.508, 12.761], [4.807, 1.404, 14.954], [8.451, 8.983, 13.668], [9.459, 9.315, 16.021], [6.048, 3.208, 16.292], [8.104, 1.305, 19.219], [1.502, 2.054, 15.886], [9.482, 5.391, 10.243], [2.308, 2.536, 14.362], [1.601, 4.719, 13.219], [4.38, 8.265, 12.281], [0.674, 8.802, 17.696], [8.205, 6.499, 11.249]]}, "run_times": ["melt and quench of 2 cells with the learned potential PET-MAD, 64 runs (162 atoms): 2,434 to 6,188 s each on 4 vCPUs (AMD EPYC, Intel Xeon).", "r²SCAN relaxation, 128 runs (162 atoms): 106 to 1,242 s each on 16 vCPUs (AMD EPYC, Intel Xeon).", "HSE06 single point, 4 runs (162 atoms): 413 to 866 s each on 16 vCPUs (AMD EPYC, Intel Xeon)."]}